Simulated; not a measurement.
{"series": "Ions by the loss of O from MO2F2, in the gas", "what_changes": "the central atom, M", "about": "These values are gathered from the members' own records, and the series may have further members that aren't given here. A pair of members is compared in the methods that have both. The methods disagree on it if two put it in opposite orders, each by more than any stated margin, and it's otherwise too close to tell if one is within that margin. Signs are counted likewise. A percentage is null where the mean size is within the margin. Agreement between methods doesn't show that they're right.", "quantities": [{"quantity": "the threshold at 0 K of dissociative attachment, with the electron on what is lost, in eV", "methods_and_checks": ["A threshold is the least energy that an electron has to bring for the parts at rest, with no barrier or resonance calculated, and a negative one means that the step gives out energy. Single points in PySCF, in a triple-zeta basis with diffuse functions (quadruple zeta for CCSD(T)), on ωB97X-D3(BJ) structures, with a shared spin–orbit shift and, unless the value is vertical, zero-point energy. A member may never have been made. Each ion has the lowest form that any start reached. Other isomers weren't searched for, and may lie lower. Thresholds of attachment aren't checked against measurements."], "members": [{"member": "e⁻ + CrO2F2 → CrOF2 + O⁻", "note": "ωB97M-V is 1.12 eV from CCSD(T) for this value, so the main value is unsure. CCSD(T) is unsure, since its triples move it by 1.70 eV for this value. Its own record has more doubts.", "ωB97M-V": 1.96, "PBE0-D3(BJ)": 2.22, "r²SCAN-D4": 3.29, "B2GP-PLYP-D3(BJ)": 4.67, "CCSD(T)": 3.08}, {"member": "e⁻ + MoO2F2 → MoOF2 + O⁻", "note": "ωB97M-V is 0.44 eV from CCSD(T) for this value, so the main value is unsure. CCSD(T) is unsure, since its triples move it by 0.65 eV for this value.", "ωB97M-V": 4.6, "PBE0-D3(BJ)": 4.78, "r²SCAN-D4": 5.19, "B2GP-PLYP-D3(BJ)": 5.24, "CCSD(T)": 5.03}, {"member": "e⁻ + WO2F2 → WOF2 + O⁻", "ωB97M-V": 5.38, "PBE0-D3(BJ)": 5.68, "r²SCAN-D4": 5.95, "B2GP-PLYP-D3(BJ)": 5.85, "CCSD(T)": 5.64}, {"member": "e⁻ + ReO2F2 → ReOF2 + O⁻", "ωB97M-V": 3.98, "PBE0-D3(BJ)": 4.27, "r²SCAN-D4": 4.58, "B2GP-PLYP-D3(BJ)": 4.45, "CCSD(T)": 4.25}, {"member": "e⁻ + RuO2F2 → RuOF2 + O⁻", "note": "ωB97M-V is 0.55 eV from CCSD(T) for this value, so the main value is unsure. CCSD(T) is unsure, since its triples move it by 0.66 eV for this value.", "ωB97M-V": 1.75, "PBE0-D3(BJ)": 2.12, "r²SCAN-D4": 2.69, "B2GP-PLYP-D3(BJ)": 2.59, "CCSD(T)": 2.29}, {"member": "e⁻ + OsO2F2 → OsOF2 + O⁻", "ωB97M-V": 2.96, "PBE0-D3(BJ)": 3.28, "r²SCAN-D4": 3.69, "B2GP-PLYP-D3(BJ)": 3.51, "CCSD(T)": 3.29}, {"member": "e⁻ + IrO2F2 → IrOF2 + O⁻", "note": "ωB97M-V is 0.36 eV from CCSD(T) for this value, so the main value is unsure. In the reference determinant of B2GP-PLYP-D3(BJ), IrO2F2 is a mixture of spins (⟨S²⟩ is 0.92, against 0.75 for a pure doublet), which makes B2GP-PLYP-D3(BJ) less sure.", "ωB97M-V": 1.42, "PBE0-D3(BJ)": 1.77, "r²SCAN-D4": 2.24, "B2GP-PLYP-D3(BJ)": 1.74, "CCSD(T)": 1.79}, {"member": "e⁻ + SO2F2 → SOF2 + O⁻", "ωB97M-V": 2.62, "PBE0-D3(BJ)": 2.81, "r²SCAN-D4": 2.81, "B2GP-PLYP-D3(BJ)": 2.69, "CCSD(T)": 2.78}, {"member": "e⁻ + SeO2F2 → SeOF2 + O⁻", "ωB97M-V": 0.56, "PBE0-D3(BJ)": 0.73, "r²SCAN-D4": 0.76, "B2GP-PLYP-D3(BJ)": 0.67, "CCSD(T)": 0.84}, {"member": "e⁻ + TeO2F2 → TeOF2 + O⁻", "note": "ωB97M-V is 0.36 eV from CCSD(T) for this value, so the main value is unsure.", "ωB97M-V": 0.26, "PBE0-D3(BJ)": 0.39, "r²SCAN-D4": 0.48, "B2GP-PLYP-D3(BJ)": 0.39, "CCSD(T)": 0.61}], "agreement": {"margin": 0.05, "all methods": {"on_each_member's_sign": {"agree": 10, "disagree": 0}, "on_each_pair's_order": {"agree": 42, "disagree": 3}}, "PBE0-D3(BJ) against ωB97M-V": {"on_each_member's_sign": {"agree": 10, "disagree": 0}, "on_each_pair's_order": {"agree": 45, "disagree": 0}, "mean_difference": 0.256, "mean_absolute_difference_as_percent_of_the_mean_size": 10.0, "mean_absolute_difference_in_changes_between_members_as_percent_of_their_mean_size": 4.9}, "r²SCAN-D4 against ωB97M-V": {"on_each_member's_sign": {"agree": 10, "disagree": 0}, "on_each_pair's_order": {"agree": 44, "disagree": 1}, "mean_difference": 0.619, "mean_absolute_difference_as_percent_of_the_mean_size": 24.3, "mean_absolute_difference_in_changes_between_members_as_percent_of_their_mean_size": 20.7}, "B2GP-PLYP-D3(BJ) against ωB97M-V": {"on_each_member's_sign": {"agree": 10, "disagree": 0}, "on_each_pair's_order": {"agree": 42, "disagree": 3}, "mean_difference": 0.631, "mean_absolute_difference_as_percent_of_the_mean_size": 24.8, "mean_absolute_difference_in_changes_between_members_as_percent_of_their_mean_size": 35.1}, "CCSD(T) against ωB97M-V": {"on_each_member's_sign": {"agree": 10, "disagree": 0}, "on_each_pair's_order": {"agree": 44, "disagree": 1}, "mean_difference": 0.411, "mean_absolute_difference_as_percent_of_the_mean_size": 16.1, "mean_absolute_difference_in_changes_between_members_as_percent_of_their_mean_size": 12.8}}}, {"quantity": "the threshold at 0 K of dissociative ionisation, in eV", "methods_and_checks": ["A threshold is the least energy that an electron has to bring for the parts at rest, with no barrier or resonance calculated, and a negative one means that the step gives out energy. Single points in PySCF, in a triple-zeta basis with diffuse functions (quadruple zeta for CCSD(T)), on ωB97X-D3(BJ) structures, with a shared spin–orbit shift and, unless the value is vertical, zero-point energy. A member may never have been made. Each ion has the lowest form that any start reached. Other isomers weren't searched for, and may lie lower. The check that follows covers only the members that are marked as within it. On 16 measured thresholds of dissociative ionisation (of halomethanes, three hydrides and three carbonyls), ωB97M-V is off by a mean of 0.25 eV (2.1%), which passes the limit of 3% that was set beforehand, as do its trends."], "members": [{"member": "e⁻ + CrO2F2 → CrOF2⁺ + O + 2 e⁻", "note": "ωB97M-V is 0.89 eV from CCSD(T) for this value, so the main value is unsure. CCSD(T) is unsure, since its triples move it by 1.32 eV for this value. Its own record has more doubts.", "ωB97M-V": 14.79, "PBE0-D3(BJ)": 14.88, "r²SCAN-D4": 15.52, "B2GP-PLYP-D3(BJ)": 16.36, "CCSD(T)": 15.68}, {"member": "e⁻ + MoO2F2 → MoOF2⁺ + O + 2 e⁻", "ωB97M-V": 15.68, "PBE0-D3(BJ)": 15.71, "r²SCAN-D4": 16.01, "B2GP-PLYP-D3(BJ)": 16.03, "CCSD(T)": 15.97}, {"member": "e⁻ + WO2F2 → WOF2⁺ + O + 2 e⁻", "ωB97M-V": 16.17, "PBE0-D3(BJ)": 16.17, "r²SCAN-D4": 16.42, "B2GP-PLYP-D3(BJ)": 16.4, "CCSD(T)": 16.3}, {"member": "e⁻ + ReO2F2 → ReOF2⁺ + O + 2 e⁻", "note": "The methods disagree on the spin of ReOF2⁺: the singlet is lower in B2GP-PLYP-D3(BJ), by up to 0.04 eV. The relaxed ReOF2⁺ is taken as the triplet in every method.", "ωB97M-V": 15.15, "PBE0-D3(BJ)": 15.15, "r²SCAN-D4": 15.51, "B2GP-PLYP-D3(BJ)": 15.54, "CCSD(T)": 15.28}, {"member": "e⁻ + RuO2F2 → RuOF2⁺ + O + 2 e⁻", "note": "The methods disagree on the spin of RuOF2⁺: the doublet is lower in ωB97M-V, by up to 0.04 eV. The relaxed RuOF2⁺ is taken as the quartet in every method. ωB97M-V is 0.40 eV from CCSD(T) for this value, so the main value is unsure. Its own record has more doubts.", "ωB97M-V": 14.08, "PBE0-D3(BJ)": 13.98, "r²SCAN-D4": 14.36, "B2GP-PLYP-D3(BJ)": 14.81, "CCSD(T)": 14.48}, {"member": "e⁻ + OsO2F2 → OsOF2⁺ + O + 2 e⁻", "ωB97M-V": 14.37, "PBE0-D3(BJ)": 14.44, "r²SCAN-D4": 14.72, "B2GP-PLYP-D3(BJ)": 14.8, "CCSD(T)": 14.58}, {"member": "e⁻ + IrO2F2 → IrOF2⁺ + O + 2 e⁻", "note": "In the reference determinant of B2GP-PLYP-D3(BJ), IrO2F2 is a mixture of spins (⟨S²⟩ is 0.92, against 0.75 for a pure doublet), which makes B2GP-PLYP-D3(BJ) less sure.", "ωB97M-V": 13.43, "PBE0-D3(BJ)": 13.63, "r²SCAN-D4": 14.04, "B2GP-PLYP-D3(BJ)": 13.4, "CCSD(T)": 13.55}, {"member": "e⁻ + SO2F2 → SOF2⁺ + O + 2 e⁻", "ωB97M-V": 16.26, "PBE0-D3(BJ)": 16.18, "r²SCAN-D4": 16.19, "B2GP-PLYP-D3(BJ)": 16.28, "CCSD(T)": 16.37}, {"member": "e⁻ + SeO2F2 → SeOF2⁺ + O + 2 e⁻", "note": "ωB97M-V is 0.37 eV from CCSD(T) for this value, so the main value is unsure.", "ωB97M-V": 13.82, "PBE0-D3(BJ)": 13.84, "r²SCAN-D4": 14.01, "B2GP-PLYP-D3(BJ)": 14.01, "CCSD(T)": 14.19}, {"member": "e⁻ + TeO2F2 → TeOF2⁺ + O + 2 e⁻", "note": "ωB97M-V is 0.45 eV from CCSD(T) for this value, so the main value is unsure.", "ωB97M-V": 12.72, "PBE0-D3(BJ)": 12.7, "r²SCAN-D4": 12.93, "B2GP-PLYP-D3(BJ)": 12.93, "CCSD(T)": 13.17}], "agreement": {"margin": 0.05, "all methods": {"on_each_member's_sign": {"agree": 10, "disagree": 0}, "on_each_pair's_order": {"agree": 38, "disagree": 4, "too_close_to_tell": 3}}, "PBE0-D3(BJ) against ωB97M-V": {"on_each_member's_sign": {"agree": 10, "disagree": 0}, "on_each_pair's_order": {"agree": 44, "disagree": 0, "too_close_to_tell": 1}, "mean_difference": 0.021, "mean_absolute_difference_as_percent_of_the_mean_size": 0.4, "mean_absolute_difference_in_changes_between_members_as_percent_of_their_mean_size": 7.0}, "r²SCAN-D4 against ωB97M-V": {"on_each_member's_sign": {"agree": 10, "disagree": 0}, "on_each_pair's_order": {"agree": 42, "disagree": 1, "too_close_to_tell": 2}, "mean_difference": 0.324, "mean_absolute_difference_as_percent_of_the_mean_size": 2.3, "mean_absolute_difference_in_changes_between_members_as_percent_of_their_mean_size": 17.6}, "B2GP-PLYP-D3(BJ) against ωB97M-V": {"on_each_member's_sign": {"agree": 10, "disagree": 0}, "on_each_pair's_order": {"agree": 39, "disagree": 4, "too_close_to_tell": 2}, "mean_difference": 0.409, "mean_absolute_difference_as_percent_of_the_mean_size": 2.8, "mean_absolute_difference_in_changes_between_members_as_percent_of_their_mean_size": 33.2}, "CCSD(T) against ωB97M-V": {"on_each_member's_sign": {"agree": 10, "disagree": 0}, "on_each_pair's_order": {"agree": 44, "disagree": 1}, "mean_difference": 0.31, "mean_absolute_difference_as_percent_of_the_mean_size": 2.1, "mean_absolute_difference_in_changes_between_members_as_percent_of_their_mean_size": 17.9}}}, {"quantity": "the threshold at 0 K of dissociative attachment, with the electron on what remains, in eV", "methods_and_checks": ["A threshold is the least energy that an electron has to bring for the parts at rest, with no barrier or resonance calculated, and a negative one means that the step gives out energy. Single points in PySCF, in a triple-zeta basis with diffuse functions (quadruple zeta for CCSD(T)), on ωB97X-D3(BJ) structures, with a shared spin–orbit shift and, unless the value is vertical, zero-point energy. A member may never have been made. Each ion has the lowest form that any start reached. Other isomers weren't searched for, and may lie lower. Thresholds of attachment aren't checked against measurements."], "members": [{"member": "e⁻ + CrO2F2 → CrOF2⁻ + O", "note": "ωB97M-V is 1.29 eV from CCSD(T) for this value, so the main value is unsure. CCSD(T) is unsure, since its triples move it by 2.33 eV for this value. Its own record has more doubts.", "ωB97M-V": 0.98, "PBE0-D3(BJ)": 1.24, "r²SCAN-D4": 2.75, "B2GP-PLYP-D3(BJ)": 3.46, "CCSD(T)": 2.27}, {"member": "e⁻ + MoO2F2 → MoOF2⁻ + O", "note": "ωB97M-V is 0.36 eV from CCSD(T) for this value, so the main value is unsure. CCSD(T) is unsure, since its triples move it by 0.75 eV for this value.", "ωB97M-V": 4.34, "PBE0-D3(BJ)": 4.6, "r²SCAN-D4": 5.16, "B2GP-PLYP-D3(BJ)": 4.96, "CCSD(T)": 4.69}, {"member": "e⁻ + WO2F2 → WOF2⁻ + O", "ωB97M-V": 5.34, "PBE0-D3(BJ)": 5.52, "r²SCAN-D4": 5.95, "B2GP-PLYP-D3(BJ)": 5.75, "CCSD(T)": 5.51}, {"member": "e⁻ + ReO2F2 → ReOF2⁻ + O", "note": "The methods disagree on the spin of ReOF2⁻: the singlet is lower in B2GP-PLYP-D3(BJ), by up to 0.06 eV. The relaxed ReOF2⁻ is taken as the triplet in every method. CCSD(T) is unsure, since its triples move it by 0.64 eV for this value.", "ωB97M-V": 3.78, "PBE0-D3(BJ)": 4.02, "r²SCAN-D4": 4.52, "B2GP-PLYP-D3(BJ)": 4.28, "CCSD(T)": 3.98}, {"member": "e⁻ + RuO2F2 → RuOF2⁻ + O", "note": "ωB97M-V is 0.59 eV from CCSD(T) for this value, so the main value is unsure. CCSD(T) is unsure, since its triples move it by 1.05 eV for this value. Its own record has more doubts.", "ωB97M-V": 0.57, "PBE0-D3(BJ)": 0.92, "r²SCAN-D4": 1.73, "B2GP-PLYP-D3(BJ)": 1.6, "CCSD(T)": 1.16}, {"member": "e⁻ + OsO2F2 → OsOF2⁻ + O", "note": "CCSD(T) is unsure, since its triples move it by 0.70 eV for this value.", "ωB97M-V": 2.12, "PBE0-D3(BJ)": 2.37, "r²SCAN-D4": 2.91, "B2GP-PLYP-D3(BJ)": 2.68, "CCSD(T)": 2.37}, {"member": "e⁻ + IrO2F2 → IrOF2⁻ + O", "note": "CCSD(T) is unsure, since its triples move it by 0.81 eV for this value. In the reference determinant of B2GP-PLYP-D3(BJ), IrO2F2 is a mixture of spins (⟨S²⟩ is 0.92, against 0.75 for a pure doublet), which makes B2GP-PLYP-D3(BJ) less sure.", "ωB97M-V": -0.08, "PBE0-D3(BJ)": 0.27, "r²SCAN-D4": 0.93, "B2GP-PLYP-D3(BJ)": 0.3, "CCSD(T)": 0.24}, {"member": "e⁻ + SO2F2 → SOF2⁻ + O", "ωB97M-V": 2.98, "PBE0-D3(BJ)": 2.97, "r²SCAN-D4": 3.03, "B2GP-PLYP-D3(BJ)": 2.87, "CCSD(T)": 3.12}, {"member": "e⁻ + SeO2F2 → SeOF2⁻ + O", "note": "ωB97M-V is 0.36 eV from CCSD(T) for this value, so the main value is unsure.", "ωB97M-V": 0.03, "PBE0-D3(BJ)": 0.06, "r²SCAN-D4": 0.22, "B2GP-PLYP-D3(BJ)": 0.05, "CCSD(T)": 0.39}, {"member": "e⁻ + TeO2F2 → TeOF2⁻ + O", "note": "ωB97M-V is 0.47 eV from CCSD(T) for this value, so the main value is unsure.", "ωB97M-V": -0.38, "PBE0-D3(BJ)": -0.38, "r²SCAN-D4": -0.13, "B2GP-PLYP-D3(BJ)": -0.3, "CCSD(T)": 0.09}], "agreement": {"margin": 0.05, "all methods": {"on_each_member's_sign": {"agree": 7, "disagree": 2, "too_close_to_tell": 1}, "on_each_pair's_order": {"agree": 42, "disagree": 3}}, "PBE0-D3(BJ) against ωB97M-V": {"on_each_member's_sign": {"agree": 8, "disagree": 1, "too_close_to_tell": 1}, "on_each_pair's_order": {"agree": 44, "disagree": 1}, "mean_difference": 0.191, "mean_absolute_difference_as_percent_of_the_mean_size": 9.4, "mean_absolute_difference_in_changes_between_members_as_percent_of_their_mean_size": 6.5}, "r²SCAN-D4 against ωB97M-V": {"on_each_member's_sign": {"agree": 8, "disagree": 1, "too_close_to_tell": 1}, "on_each_pair's_order": {"agree": 44, "disagree": 1}, "mean_difference": 0.739, "mean_absolute_difference_as_percent_of_the_mean_size": 35.9, "mean_absolute_difference_in_changes_between_members_as_percent_of_their_mean_size": 24.4}, "B2GP-PLYP-D3(BJ) against ωB97M-V": {"on_each_member's_sign": {"agree": 8, "disagree": 1, "too_close_to_tell": 1}, "on_each_pair's_order": {"agree": 42, "disagree": 3}, "mean_difference": 0.597, "mean_absolute_difference_as_percent_of_the_mean_size": 30.0, "mean_absolute_difference_in_changes_between_members_as_percent_of_their_mean_size": 30.8}, "CCSD(T) against ωB97M-V": {"on_each_member's_sign": {"agree": 7, "disagree": 2, "too_close_to_tell": 1}, "on_each_pair's_order": {"agree": 45, "disagree": 0}, "mean_difference": 0.414, "mean_absolute_difference_as_percent_of_the_mean_size": 20.1, "mean_absolute_difference_in_changes_between_members_as_percent_of_their_mean_size": 13.7}}}]}